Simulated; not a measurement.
{"formula": "Sc4Rh2PtIn", "space_group": "R-3m", "property": "electric field gradients and quadrupole couplings", "method": {"name": "r²SCAN", "program": "dft", "known_error": "These runs use's own PAW data, which differ from the ground state's."}, "notes": ["The gradients are for atoms at rest. Vzz is the tensor's principal value of largest size. A coupling is the size of eQVzz/h, for the isotope's tabulated quadrupole moment Q (Stone, IAEA, INDC(NDS)-0833, 2021). A site's number counts its element's sites in the structure's order.", "Spin–orbit coupling is left out, which can move the gradients at and beside Pt and In. In our tests it moved some heavy elements' by next to nothing, and Bi's in Bi₂Se₃ by over half.", "We haven't compared a gradient at Pt with measurement, so the known error doesn't cover it."], "caution": "Some of these results are doubtful; see the notes after them.", "values": {"sites": {"Sc1": {"Vzz_1e21_V_per_m2": -0.8, "asymmetry": 0.0, "isotope": "45Sc", "quadrupole_coupling_size_MHz": 4.23, "highest_NQR_line_MHz": 0.907}, "Sc2": {"Vzz_1e21_V_per_m2": 1.05, "asymmetry": 0.0, "isotope": "45Sc", "quadrupole_coupling_size_MHz": 5.59, "highest_NQR_line_MHz": 1.2}, "Rh": {"Vzz_1e21_V_per_m2": -0.65, "asymmetry": 0.0}, "Pt": {"Vzz_1e21_V_per_m2": 4.64, "asymmetry": 0.0, "Vzz_axis": "along c (towards a neighbouring Sc)"}, "In": {"Vzz_1e21_V_per_m2": -0.91, "asymmetry": 0.0, "isotope": "115In", "quadrupole_coupling_size_MHz": 17.0, "highest_NQR_line_MHz": 2.84}}}, "structure": {"cell": {"a": 4.678, "c": 23.105}, "sites": [["Sc", "6c", 0, 0, 0.1187], ["Sc", "6c", 0, 0, 0.3704], ["Rh", "6c", 0, 0, 0.2493], ["Pt", "3a", 0, 0, 0], ["In", "3b", 0, 0, 0.5]], "relaxed_in": "r²SCAN", "starting_structure": "a calculated one from the Alexandria database"}, "ground_state": {"method": "r²SCAN", "program": "dft", "energy_above_hull_meV_per_atom": 93, "magnetic_order": "none"}, "notes_on_the_results": {"notes": ["By Löwdin's projections in the DFT code, Pt's d orbitals hold 8.98 electrons, and dxy + dx²−y² − (dxz + dyz)/2 − dz² is +0.02, with z along the axis of Vzz. These counts move charge from anions to cations, so they compare only between sites with like neighbours, and to about 0.03 electron. A positive imbalance makes Vzz more positive, but uneven p orbitals, which aren't counted, often outweigh it.", "The gradient at Pt is what is left of large parts that cancel.", "At Sc1, Sc2, Rh and In, a coarser mesh of k-points may change the gradient by up to a quarter, or by 0.04 × 10²¹ V/m² where it is small."]}, "run_times": {"this_property": ["r²SCAN single point with electric field gradients (8 atoms, 2,916 k-points): 55 s on 4 vCPUs (Intel Xeon).", "r²SCAN single point with electric field gradients on a coarser k-mesh as a check (8 atoms, 1,372 k-points): 62 s on 4 vCPUs (Intel Xeon).", "r²SCAN single point (8 atoms, 784 k-points): 34 s on 4 vCPUs (Intel Xeon).", "Together these used 10 vCPU-minutes."]}}